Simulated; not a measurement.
{"formula": "Li2ScGaBr6", "space_group": "R3", "property": "effective masses", "method": {"name": "r²SCAN+rVV10 without spin–orbit coupling or phonons, as the bare bands' conductivity masses, averaged over each edge's carriers at 300 K", "program": "The DFT code and BoltzTraP2 26.3.1"}, "notes": ["A carrier's mass is the harmonic mean over directions.", "The distance to the next band is the least at one k-point, among the states within 0.1 eV of the edge.", "Coordinates of k are in the reciprocal axes of the conventional cell.", "The remaining notes are on the crystal's structure and ground state.", "The gap of a halide in r²SCAN+rVV10 is typically 25 to 35% too narrow, by our tests."], "caution": "Some of these results are doubtful; see the notes after them.", "structure": {"cell": {"a": 6.909, "c": 19.184}, "sites": [["Li", "3a", 0, 0, 0], ["Li", "3a", 0, 0, 0.4867], ["Sc", "3a", 0, 0, 0.6751], ["Ga", "3a", 0, 0, 0.1905], ["Br", "9b", 0.0079, 0.3386, 0.4138], ["Br", "9b", 0.0116, 0.6196, 0.255]], "relaxed_in": "r²SCAN+rVV10", "starting_structure": "a calculated one from the Alexandria database"}, "values": {"electron_mass_mₑ": 3.5, "electron_masses_by_direction_mₑ": {"in the ab plane": 3.7, "along c": 3.2}, "electron_density_of_states_mass_mₑ": 8.0, "effective_density_of_conduction_states_at_300_K_per_cm3": 5.7e+20, "conduction_bottom_at": "zone-boundary point k = (0.5, 0, 0.5)", "distance_to_the_next_conduction_band_eV": 0.04, "hole_mass_mₑ": 3.1, "hole_masses_by_direction_mₑ": {"in the ab plane": 2.5, "along c": 7.0}, "hole_density_of_states_mass_mₑ": 9.0, "effective_density_of_valence_states_at_300_K_per_cm3": 6.8e+20, "valence_top_at": "zone-boundary point k = (0, 0, 1.5)", "distance_to_the_next_valence_band_eV": 1.14}, "ground_state": {"method": "r²SCAN+rVV10", "program": "dft", "energy_above_hull_meV_per_atom": 67, "magnetic_order": "none"}, "notes_on_the_results": {"on_the_method": {"known_error": "We have no test on bands as narrow as its electrons' and holes', whose masses depend strongly on the functional, and whose real carriers often hop as small polarons."}}, "run_times": {"this_property": ["r²SCAN+rVV10 single point with band energies, 2 runs (10 atoms, 50 k-points): 11 s (bands at 1 k-point) and 16 s (bands at 40 k-points) on 4 vCPUs (Intel Xeon).", "r²SCAN+rVV10 single point with band energies, 4 runs (10 atoms, 50 k-points): from 19 s (bands at 263 k-points) to 33 s (bands at 320 k-points) on 16 vCPUs (Intel Xeon), summing to 98 s.", "BoltzTraP2, band interpolation and Boltzmann transport (10 atoms, 4 bands, 553 irreducible k-points): 5 s on 4 vCPUs (Intel Xeon).", "Together these used 28 vCPU-minutes."]}}